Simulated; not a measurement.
{"formula": "LiSbF6", "space_group": "R-3", "property": "lattice thermal conductivity", "of": {"temperature_K": 300}, "method": {"name": "the phonons' Boltzmann equation with three-phonon, four-phonon and isotope scattering, and wave-like tunnelling between branches, on forces from r²SCAN", "program": "The DFT code, phono3py 4.13 and FourPhonon 1.3, with our own scripts for the force constants", "known_error": "In our test of r²SCAN near 300 K on 7 crystals with such strongly damped phonons, it was typically a factor of 1.4 from the measured value, and mostly too low."}, "notes": ["The crystal is taken as perfectly ordered, and any mixing of its elements on one kind of site, as in a solid solution, would usually lower the conductivity, and greatly if their masses differ widely.", "The conductivity is a mean over directions, for the perfect lattice as it is at 0 K, whether or not that survives to this temperature.", "The force constants were fitted to the forces in 170 randomly displaced supercells, with Born charges found by perturbation theory with r²SCAN.", "The strongest bonds set the cubic forces' share, which says little of a loosely held atom.", "The carriers' medians are weighted by the heat that each mode carries, and that of the free path needn't be the product of the other two. These medians follow whichever modes still carry the heat, so more scattering can raise them.", "Branches are counted from the lowest at each wavevector.", "The phonons' mesh has 1,089 wavevectors, and a listed mode's share of the heat is that of all its equivalent wavevectors together. The modes nearest Γ also stand for the longer waves that the mesh misses, so their shares, and those of the lowest frequencies, depend on the mesh.", "Tunnelling between branches is in the conductivity, and is left out of the shares of the heat and of the medians.", "Wavevectors q are in the reciprocal axes of the conventional cell.", "The values leave out spin–orbit coupling.", "The remaining notes are on the crystal's structure and ground state.", "The gap of a halide in r²SCAN is typically 25 to 35% too narrow, by our tests."], "caution": "Some of these results are doubtful; see the notes after them.", "structure": {"cell": {"a": 5.09, "c": 13.609}, "sites": [["Li", "3a", 0, 0, 0], ["Sb", "3b", 0, 0, 0.5], ["F", "18f", 0.0113, 0.3856, 0.2471]], "relaxed_in": "r²SCAN", "starting_structure": "a calculated one from the Materials Project"}, "values": {"conductivity_W_per_m_K": 1.8, "conductivity_by_axis_W_per_m_K": {"a": 1.8, "b": 1.8, "c": 2.0}, "isotopically_pure_conductivity_W_per_m_K": 1.8, "conductivity_in_100_nm_grains_W_per_m_K": 1.6, "conductivity_by_axis_within_one_100_nm_grain_W_per_m_K": {"a": 1.6, "b": 1.6, "c": 1.7}, "frequency_below_which_heat_is_carried_in_100_nm_grains_cm-1": {"50%": 53, "90%": 204}, "percent_of_heat_by_the_lowest_three_branches_in_100_nm_grains": 85, "lattice_thermal_diffusivity_mm2_per_s": 0.7, "isochoric_heat_capacity_MJ_per_m3_K": 2.62, "heat_carriers": {"median_free_path_nm": 11, "median_speed_km_per_s": 2.0, "median_lifetime_ps": 4.9, "percent_of_heat_capacity_that_carries_half_the_heat": 1.5}, "frequency_below_which_heat_is_carried_cm-1": {"50%": 47, "90%": 180}, "percent_of_heat_by_frequency_cm-1": {"0 to 50": 53, "50 to 100": 35, "100 to 150": 2, "150 to 200": 1, "200 to 250": 1, "250 to 300": 4, "over 300": 3}, "percent_of_heat_by_branch": {"1": 33, "2": 30, "3": 24, "4": 1, "5": 0, "6": 2, "7 to 24": 10}, "modes_that_carry_the_most_heat": [{"branch": 2, "at": "q = (1/11, 0, 0)", "equivalent_wavevectors": 6, "frequency_cm-1": 16, "speed_km_per_s": 2.8, "lifetime_ps": 29, "percent_of_heat": 5.4}, {"branch": 3, "at": "q = (0, 0, 1/3)", "equivalent_wavevectors": 2, "frequency_cm-1": 32, "speed_km_per_s": 3.8, "lifetime_ps": 25, "percent_of_heat": 4.0}, {"branch": 3, "at": "q = (1/11, 0, 0)", "equivalent_wavevectors": 6, "frequency_cm-1": 22, "speed_km_per_s": 3.5, "lifetime_ps": 10, "percent_of_heat": 2.9}, {"branch": 1, "at": "q = (1/11, 0, 0)", "equivalent_wavevectors": 6, "frequency_cm-1": 16, "speed_km_per_s": 2.5, "lifetime_ps": 17, "percent_of_heat": 2.4}, {"branch": 3, "at": "q = (1/11, 0, 1/3)", "equivalent_wavevectors": 6, "frequency_cm-1": 39, "speed_km_per_s": 3.5, "lifetime_ps": 7.1, "percent_of_heat": 2.1}, {"branch": 2, "at": "q = (0, 1/11, 1/3)", "equivalent_wavevectors": 6, "frequency_cm-1": 23, "speed_km_per_s": 2.4, "lifetime_ps": 15, "percent_of_heat": 2.0}, {"branch": 1, "at": "q = (1/11, 0, 1/3)", "equivalent_wavevectors": 6, "frequency_cm-1": 20, "speed_km_per_s": 1.9, "lifetime_ps": 21, "percent_of_heat": 1.9}, {"branch": 2, "at": "q = (1/11, 1/11, 1/3)", "equivalent_wavevectors": 6, "frequency_cm-1": 33, "speed_km_per_s": 2.5, "lifetime_ps": 11, "percent_of_heat": 1.3}], "heat_capacity_weighted_anharmonic_linewidth_percent_of_frequency": 6.7, "cubic_forces_at_classical_thermal_displacements_percent_of_harmonic": 17, "four_phonon_percent_of_heat_carrying_phonons_scattering": 15, "tunnelling_percent_of_conductivity": 17}, "ground_state": {"method": "r²SCAN", "program": "dft", "energy_above_hull_meV_per_atom": 0, "magnetic_order": "none"}, "notes_on_the_results": {"notes": ["The conductivity would be 17% higher without four-phonon scattering, and unchanged in the relaxation-time approximation.", "Our own correction for the longest sound waves, which phono3py's mesh samples poorly, gives 9% of the conductivity.", "The grains' walls are taken to scatter every phonon. The conductivity in grains includes 0.31 W/(m K) of tunnelling, which was calculated again with the walls' scattering added to the modes' widths. The values by axis within one grain include tunnelling.", "Tunnelling isn't calculated again for the mean values without four-phonon scattering and with one isotope of each element, but is held at 0.30 W/(m K).", "By the fitted force constants, the lowest optical mode at Γ is 103 cm⁻¹, with 100% of its kinetic energy on F; and the lowest mode of the waves that double the cell, at q = (0, 1/2, 1), is 62 cm⁻¹, with 55% of its kinetic energy on Sb and 42% on F. A mode can be low because its atoms are heavy, so these shares needn't show which atom is held most loosely.", "At 300 K its phonons are strongly damped. Heat then also shifts their frequencies, which is left out, and can change the value by a third or more.", "A separate calculation of its harmonic spectrum, by frozen waves, found no imaginary mode at its own wavevectors.", "The remaining notes are on the crystal's structure and ground state.", "Learned potentials relaxed some other structures of this formula and put them higher, and DFT didn't calculate them, so one may still be lower."]}, "run_times": {"this_property": ["Drawing of randomly displaced supercells: 2 s on 4 vCPUs (AMD EPYC).", "r²SCAN single point, 174 runs: from 6 s (24 atoms, 9 k-points) to 21 s (40 atoms, 12 k-points) on 4 vCPUs (AMD EPYC), summing to 37 min.", "r²SCAN DFPT permittivity and Born charges with their ground state (8 atoms, 98 k-points, further k-points of its own for the field's response): 9 s on 16 vCPUs (AMD EPYC).", "phono3py and FourPhonon, phonon Boltzmann transport with three-phonon scattering and randomly sampled four-phonon processes, after a fit of force constants to given forces (8 atoms, 1,089 three-phonon q-points): 3.2 min on 16 vCPUs (AMD EPYC).", "Together these used 3.4 vCPU-hours."]}}